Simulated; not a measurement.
{"formula": "Ga3Al2P3S3", "space_group": "Pmm2", "property": "point defect", "of": {"defect": "Si on Al's site"}, "method": {"name": "HSE06 supercell at one k-point, with the atoms held where r²SCAN left them after a search in PBEsol, and corrected for its size", "program": "VASP 6.6.1, with our DFT code for the band gap and the permittivities, and pydefect 0.10.1 for the correction"}, "notes": ["Charges from +1 to −1 were calculated, in a supercell of 66 atoms whose images lie 10.8 Å apart. There, at one mean-value k-point, away from Γ, VASP relaxed twelve defect structures with PBEsol, and then, with r²SCAN, the best at each charge that the defect held. A relaxation stops, often at its first step in the second functional, once it is predicted to gain under 4 meV more in the first or 8 meV in the second, and that gain is counted. One that runs out of steps may have up to 50 meV left. The size correction (after Kumagai and Oba) uses a static permittivity of 8.6 to 10.1 by axis.", "Only the nearest neighbours are listed, so longer bonds may be left out.", "The remaining notes are on the crystal's structure and ground state.", "The gap in r²SCAN is typically 20 to 30% too narrow, by our tests."], "caution": "Some of these results are doubtful; see the notes after them.", "values": {"host_band_gap_eV": 2.67}, "structure": {"cell": {"a": 3.784, "b": 11.364, "c": 5.423}, "sites": [["Ga", "1a", 0, 0, 0], ["Ga", "2h", 0.5, 0.1678, 0.492], ["Al", "2g", 0, 0.344, 0.9824], ["P", "1c", 0.5, 0, 0.7445], ["P", "2g", 0, 0.1737, 0.2393], ["S", "1b", 0, 0.5, 0.2175], ["S", "2h", 0.5, 0.3362, 0.7348]], "relaxed_in": "r²SCAN", "starting_structure": "a calculated one, made by putting other elements into a structure from the Materials Project or the Crystallography Open Database and relaxing it with the learned potential PET-OMat"}, "ground_state": {"method": "r²SCAN", "program": "our DFT code", "energy_above_hull_meV_per_atom": 37, "magnetic_order": "none"}, "notes_on_the_results": {"notes": ["VASP then ran HSE06 on four of the defect's structures and on the perfect cell, with the atoms held. Those are the states that were stable in r²SCAN or might become so, and the hybrid hasn't tested any other charge. The valence-band top is the perfect cell's highest level, moved by r²SCAN's step from its k-point to the true top, and the gap of 2.7 eV is HSE06's by our DFT code.", "As the Fermi level rises through the gap, the defect's charge seems to go from +1 to −1. (+1/−1) isn't settled: at a charge of 0, the study in r²SCAN, with self-interaction taken out, traps its electron, and the hybrid binds it less than that study does, and by under 0.6 eV if at all, on a structure from that study. Whatever that state's energy, the charges +1 and −1 cross 2.32 eV above the valence-band top and 0.35 eV below the conduction-band bottom, so the donor level is at least that deep. The charge of −1 may not be stable at all, since the state at a charge of 0 may lie lower.", "Counting from the valence-band top, the study from r²SCAN's energies, in the same gap, has (+1/0) at 1.96 eV; (0/−1) unsettled at 2.45 eV. That study's energy at a charge of 0 isn't plain r²SCAN's, whose self-interaction tends to spread a carrier. The trapped electron's energy is taken from its orbital, as calculated in the same structure without that carrier. Not all of that study's levels are settled.", "At a charge of +1, it has 3 S at 2.09 to 2.21 Å and 1 P at 2.28 Å, where Al had 3 S at 2.18 to 2.32 Å and 1 P at 2.39 Å. At a charge of −1, it has 2 S at 2.14 to 2.36 Å and 1 P at 2.41 Å, where Al had 3 S at 2.18 to 2.32 Å and 1 P at 2.39 Å (of which 1 S is now 3.85 Å away), and lies 1.5 Å off the site.", "With self-interaction taken out, the study in r²SCAN traps an electron 0.71 eV from the conduction-band bottom, at a charge of 0. Methods can differ by half an eV or more on such a carrier, even on one structure.", "These further numbers aren't settled. A state at a charge of 0 isn't counted, since a carrier is bound less than in r²SCAN with its self-interaction taken out. If it is counted, then by HSE06's own states, at +1, 0 and −1, the metastable (+1/0) lies 0.32 eV below the conduction-band bottom.", "HSE06 often makes so wide a gap too narrow, by a few tenths of an eV or, in the widest, by over 2 eV, so levels may lie further from one edge or both than is given, and one just inside the true gap may be missed."], "on_the_method": {"known_error": "Twenty donors' levels were 0.13 eV from measured ones on average, but the eight deeper than 0.1 eV were 0.3 off and the worst 1.2."}}, "run_times": {"this_property": ["Our DFT code, r²SCAN single point (11 atoms, 40 k-points): 10 s on 4 vCPUs (Intel Xeon).", "Our DFT code, HSE06 single point with band energies (11 atoms, 36 k-points, bands at 4 k-points): 73 s on 16 vCPUs (Intel Xeon).", "Our DFT code, r²SCAN single point with band energies (11 atoms, 96 k-points, bands at 4 k-points): 18 s on 4 vCPUs (Intel Xeon).", "Our DFT code, r²SCAN DFPT Γ-point phonons, permittivity and Born charges with their ground state (11 atoms, 64 k-points, further k-points of its own for the field's response): 59 s on 16 vCPUs (Intel Xeon).", "pydefect, finite-size charge corrections, 17 runs: 2 to 4 s each on 4 vCPUs (AMD EPYC), summing to 40 s.", "Its runs, timed or not, include those on the perfect crystal, and the semilocal search for the defect's structures."]}}